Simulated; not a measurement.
{"formula": "Sr4PtAg", "space_group": "P4/mmm", "property": "orbital make-up of the electronic states", "method": {"name": "r²SCAN, with Löwdin's projections of the states", "program": "our DFT code", "known_error": "In our tests on 61 crystals, our DFT code and VASP agreed within 0.05 eV on a centre and 1 point on a share nine times in ten, but another choice of orbitals often changes a share by 10 to 60% of itself, and typically moves a centre by 0.1 eV, or by 0.3 for an early metal's d and 0.7 for a metal's p."}, "notes": ["Our DFT code projects the states on free atoms' orbitals, made orthogonal by Löwdin's method, and our own script averages over energy, so counts and shares are approximate.", "A shell's centre is the mean energy of the middle 80% of its filled states, over all its element's atoms, and its marks are the means around their 10% and 90% points. Its count includes its share of the bonds, so a formally empty shell has one too.", "Energies are from the Fermi level, and states are counted down to −12 eV. A shell may have gaps between its marks, so its centre is a mean and needn't be a level. Weight in a distant band can pull a mark far out, and the centre too.", "Densities of states are of both spins, and are converged to about 5%, except beside narrow peaks and in dips. Those at the Fermi level are averaged over about 0.1 eV, so beside a steep edge they take in its tail.", "The rest of the states lies in shells that aren't named, such as most elements' outer s, or in no orbital, as between the atoms. Most metals' empty p shells aren't projected on, so their neighbours' counts and shares take in part of that weight.", "The empty d shell of Sr is projected on for the shares, and not for the counts.", "The d shell of Sr is wide enough to take in part of the neighbours' states, so its weight at the Fermi level can be too high.", "These states are calculated without spin–orbit coupling, which would split Pt 5d."], "structure": {"cell": {"a": 5.342, "c": 7.621}, "sites": [["Sr", "4i", 0, 0.5, 0.2376], ["Pt", "1a", 0, 0, 0], ["Ag", "1d", 0.5, 0.5, 0.5]], "relaxed_in": "r²SCAN", "starting_structure": "a calculated one from the Alexandria database"}, "values": {"filled_shells": {"Pt 5d": {"electrons_per_atom": 9.6, "centre_eV": -3.01, "lower_mark_eV": -3.1, "upper_mark_eV": -2.9}, "Ag 4d": {"electrons_per_atom": 9.9, "centre_eV": -5.29, "lower_mark_eV": -5.3, "upper_mark_eV": -5.2}}, "states_at_the_fermi_level_per_eV_per_atom": 0.58, "mean_states_per_eV_per_atom_in_ranges_from_the_fermi_level": {"−1.5 to 0 eV": 0.53, "−0.3 to 0 eV": 0.42, "0 to 0.3 eV": 0.91, "0 to 1.5 eV": 1.0}, "shares_at_the_fermi_level_percent": {"Sr 4d": 66, "Pt 5d": 2, "Ag 4d": 1, "the rest": 31}, "states_at_the_fermi_level_per_eV_per_atom_of_its_element": {"Sr 4d": 0.57, "Pt 5d": 0.063, "Ag 4d": 0.018}}, "ground_state": {"method": "r²SCAN", "program": "our DFT code", "energy_above_hull_meV_per_atom": 76, "magnetic_order": "none"}, "notes_on_the_results": {"notes": ["Within 1.5 eV of the Fermi level the density of states, per eV and atom and averaged over about 0.1 eV, is highest (1.46) at +0.40 eV. It stays above half of that from +0.08 to +0.97 eV. Within 1.5 eV of the Fermi level it is lowest (0.14) at −0.55 eV."]}, "run_times": {"this_property": ["Our DFT code, r²SCAN single point with density of states, 2 runs (6 atoms, 245 k-points, 1,296-point k-mesh for the density of states): 58 to 68 s each on 4 vCPUs (Intel Xeon).", "Of these, the runs added for the analysis of the shells (methods run: r²SCAN) used 4.5 vCPU-minutes.", "Of these, the runs added for the analysis of the Fermi level (methods run: r²SCAN) used 3.9 vCPU-minutes.", "A calculation may also rest on runs that weren't added for it."]}}